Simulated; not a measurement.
{"formula": "SrRh2O6", "space_group": "P-31m", "property": "band gap and magnetic moments under pressure", "method": {"name": "r²SCAN, from cells of slightly less and more volume with the shape and atoms relaxed, at 0 K", "program": "dft", "known_error": "In our tests of r²SCAN on nine mostly stiff crystals without moments, the gap's dE/d ln V was on average 1.0 eV from the measured one and its dE/dP 7 meV per GPa, though a soft crystal's error per GPa can be many times that, and those tests say nothing of a magnet's slopes."}, "notes": ["The remaining notes are on the crystal's structure and ground state.", "r²SCAN can choose the wrong magnetic order, or give one to a crystal that really has none."], "caution": "The crystal's structure or ground state is in some doubt; see the notes after the results.", "values": {"gap_slope_with_pressure_meV_per_GPa": -12.6, "gap_slope_with_log_volume_eV": 1.18, "least_direct_gap_slope_with_log_volume_eV": 1.19, "log_moment_slope_with_log_volume": 0.31, "hydrostatic_bulk_modulus_GPa": 94.3}, "structure": {"cell": {"a": 5.172, "c": 5.357}, "sites": [["Sr", "1a", 0, 0, 0], ["Rh", "2d", "1/3", "2/3", 0.5], ["O", "6k", 0.3725, 0, 0.3021]], "relaxed_in": "r²SCAN", "starting_structure": "a calculated one from the Alexandria database"}, "ground_state": {"method": "r²SCAN", "program": "dft", "energy_above_hull_meV_per_atom": 34, "band_gap_eV": 0.23, "magnetic_order": "antiferromagnetic", "kind_of_order_is_decided_in_this_method": false}, "notes_on_the_results": {"notes": ["With 1% less and more volume (steps of 0.01 in ln V), and the shape and atoms relaxed, in the same magnetic order, the pressure changes by +0.96 and −0.93 GPa, which is a bulk modulus of 94.3 GPa. Each 1% of volume changes a by 0.15% and c by 0.70%.", "The r²SCAN gap changes by −12 meV when squeezed and by +12 meV when stretched, so dE/d ln V is 1.18 eV and dE/dP is −12.6 meV per GPa.", "The least direct gap changes by −12 meV when squeezed and by +12 meV when stretched, so its dE/d ln V is 1.19 eV and its dE/dP is −12.6 meV per GPa.", "The integral of the spin density's size, which is 0.39 μB per atom, changes by −0.31% when squeezed and by +0.30% when stretched, so d ln m/d ln V is 0.31.", "The remaining notes are on the crystal's structure and ground state.", "The magnetic order is undecided, since the states that were compared may fill their orbitals differently.", "In its magnetic order, a distortion strains the crystal by up to 1.6% and shifts atoms by up to 0.04 Å, which is averaged out in the structure that is given.", "Without a U, the gap in r²SCAN of a compound with moments on an open d shell can be several times too narrow.", "The ground state leaves out spin–orbit coupling, which is strong on Rh, and can change or remove the moments, and with them the order and any gap."]}, "run_times": {"this_property": ["r²SCAN relaxation in a fixed cell, 9 runs (18 atoms, 150 k-points, spin-polarised): from 15 s (3 steps) to 38 s (5 steps) on 16 vCPUs (AMD EPYC), summing to 3.5 min.", "r²SCAN single point with band energies, 3 runs (18 atoms, 150 k-points, bands at 179 k-points, spin-polarised): 26 to 50 s each on 16 vCPUs (AMD EPYC), summing to 2.0 min.", "Together these used 88 vCPU-minutes."]}}